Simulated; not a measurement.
{"formula": "C10H18O6", "space_group": "P2_1/c", "property": "electric field gradients and quadrupole couplings", "method": {"name": "r²SCAN+rVV10", "program": "dft", "known_error": "In our tests on 74 crystals, 83 quadrupole couplings of various elements lay typically 10% from the measured ones, and within 25% four times in five, though small ones can be far off."}, "notes": ["The gradients are for atoms at rest. Vzz is the tensor's principal value of largest size. A coupling is the size of eQVzz/h, for the isotope's tabulated quadrupole moment Q (Stone, IAEA, INDC(NDS)-0833, 2021). A site's number counts its element's sites in the structure's order.", "Our tests had no ²H. Where water or a CH₃, NH₃ or NH₄ group turns, a measured coupling is an average, and can be far smaller.", "The remaining notes are on the crystal's structure and ground state.", "In a crystal of molecules, the gap in r²SCAN+rVV10 was typically 35 to 45% narrower than by G₀W₀ in our tests."], "caution": "Some of these results are doubtful; see the notes after them.", "structure": {"cell": {"a": 6.375, "b": 5.828, "c": 14.382, "beta": 116.2}, "sites": [["C", "4e", 0.0603, 0.1631, 0.3423], ["C", "4e", 0.1316, 0.5171, 0.0135], ["C", "4e", 0.1591, 0.5422, 0.914], ["C", "4e", 0.1967, 0.7061, 0.1829], ["C", "4e", 0.2302, 0.7233, 0.0848], ["H", "4e", 0.0714, 0.1312, 0.2696], ["H", "4e", 0.0673, 0.6973, 0.8742], ["H", "4e", 0.1442, 0.6209, 0.5436], ["H", "4e", 0.2531, 0.6327, 0.7262], ["H", "4e", 0.2522, 0.142, 0.9599], ["H", "4e", 0.3018, 0.012, 0.8013], ["H", "4e", 0.3105, 0.1713, 0.6386], ["H", "4e", 0.3434, 0.5668, 0.9324], ["H", "4e", 0.4163, 0.74, 0.1053], ["O", "4e", 0.1928, 0.1313, 0.8848], ["O", "4e", 0.2587, 0.1879, 0.5641], ["O", "4e", 0.3402, 0.5216, 0.2437]], "relaxed_in": "r²SCAN+rVV10", "starting_structure": "a measured one from the Crystallography Open Database"}, "values": {"sites": {"C1": {"Vzz_1e21_V_per_m2": 3.86, "asymmetry": 0.12}, "C2": {"Vzz_1e21_V_per_m2": 3.77, "asymmetry": 0.03}, "C3": {"Vzz_1e21_V_per_m2": -0.62, "asymmetry": 0.46}, "C4": {"Vzz_1e21_V_per_m2": 3.74, "asymmetry": 0.13}, "C5": {"Vzz_1e21_V_per_m2": -0.64, "asymmetry": 0.55}, "H1": {"Vzz_1e21_V_per_m2": 2.62, "asymmetry": 0.06, "isotope": "2H", "quadrupole_coupling_size_MHz": 0.181, "highest_NQR_line_MHz": 0.138}, "H2": {"Vzz_1e21_V_per_m2": 2.75, "asymmetry": 0.03, "isotope": "2H", "quadrupole_coupling_size_MHz": 0.19, "highest_NQR_line_MHz": 0.144}, "H3": {"Vzz_1e21_V_per_m2": 2.77, "asymmetry": 0.03, "isotope": "2H", "quadrupole_coupling_size_MHz": 0.192, "highest_NQR_line_MHz": 0.145}, "H4": {"Vzz_1e21_V_per_m2": 2.62, "asymmetry": 0.06, "isotope": "2H", "quadrupole_coupling_size_MHz": 0.181, "highest_NQR_line_MHz": 0.138}, "H5": {"Vzz_1e21_V_per_m2": 3.55, "asymmetry": 0.17, "isotope": "2H", "quadrupole_coupling_size_MHz": 0.245, "highest_NQR_line_MHz": 0.194}, "H6": {"Vzz_1e21_V_per_m2": 3.37, "asymmetry": 0.15, "isotope": "2H", "quadrupole_coupling_size_MHz": 0.233, "highest_NQR_line_MHz": 0.183}, "H7": {"Vzz_1e21_V_per_m2": 3.53, "asymmetry": 0.15, "isotope": "2H", "quadrupole_coupling_size_MHz": 0.244, "highest_NQR_line_MHz": 0.192}, "H8": {"Vzz_1e21_V_per_m2": 2.68, "asymmetry": 0.03, "isotope": "2H", "quadrupole_coupling_size_MHz": 0.185, "highest_NQR_line_MHz": 0.141}, "H9": {"Vzz_1e21_V_per_m2": 2.72, "asymmetry": 0.03, "isotope": "2H", "quadrupole_coupling_size_MHz": 0.188, "highest_NQR_line_MHz": 0.143}, "O1": {"Vzz_1e21_V_per_m2": -16.3, "asymmetry": 0.9, "Vzz_axis": "at 88° to the line to its nearest atom, an H", "isotope": "17O", "quadrupole_coupling_size_MHz": 10.1, "highest_NQR_line_MHz": 2.72}, "O2": {"Vzz_1e21_V_per_m2": -16.3, "asymmetry": 0.92, "Vzz_axis": "at 89° to the line to its nearest atom, an H", "isotope": "17O", "quadrupole_coupling_size_MHz": 10.1, "highest_NQR_line_MHz": 2.71}, "O3": {"Vzz_1e21_V_per_m2": -15.6, "asymmetry": 0.97, "Vzz_axis": "at 88° to the line to its nearest atom, an H", "isotope": "17O", "quadrupole_coupling_size_MHz": 9.69, "highest_NQR_line_MHz": 2.58}}}, "ground_state": {"method": "r²SCAN+rVV10", "program": "dft", "energy_above_hull_meV_per_atom": 147, "magnetic_order": "none"}, "notes_on_the_results": {"notes": ["By Löwdin's projections, O1's p orbital along the axis of Vzz holds 1.92 electrons, and the two across it 1.50 each on average; O2's p orbital along the axis of Vzz holds 1.92 electrons, and the two across it 1.50 each on average; O3's p orbital along the axis of Vzz holds 1.91 electrons, and the two across it 1.50 each on average. These counts move charge from anions to cations, so they compare only between sites with like neighbours, and to about 0.03 electron. In our tests such counts followed large changes of a gradient, but not always those of about 10%.", "Where the asymmetry is near 1, Vzz's sign and axis say little.", "The remaining notes are on the crystal's structure and ground state.", "Its volume ends 6% smaller than in the measured structure from which it began. The calculation leaves out thermal and zero-point expansion."]}, "run_times": {"this_property": ["r²SCAN+rVV10 single point with electric field gradients (68 atoms, 80 k-points): 14 s on 16 vCPUs (AMD EPYC).", "r²SCAN+rVV10 single point (68 atoms, 80 k-points): 26 s on 16 vCPUs (AMD EPYC).", "Together these used 11 vCPU-minutes."]}}